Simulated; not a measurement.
{"formula": "AlSiP", "space_group": "P3m1", "property": "infrared spectrum", "method": {"name": "r²SCAN, from the harmonic vibrations at Γ and the Born charges", "program": "dft", "known_error": "In our tests of r²SCAN on 200 measured infrared and Raman lines of 41 crystals, half of the frequencies were within 1.6% and nine in ten within 7%, soft ones worst, but no intensity was compared with a measurement."}, "notes": ["By symmetry, the optical modes are 5A1 + 5E, seen in both Raman and infrared spectra.", "Only a few kinds of bond are examined in naming a mode's motion, so it may also stretch others.", "The lines are at their harmonic, transverse frequencies. Stability away from Γ wasn't calculated. Intensities are areas, averaged over directions and for a mole of the formula as it's written. A relative one has the largest as 100. Brackets give the direction of the field that is absorbed. Only the main shares of the kinetic energy are given.", "The remaining notes are on the crystal's structure and ground state.", "The gap in r²SCAN is typically 20 to 30% too narrow, by our tests."], "structure": {"cell": {"a": 3.865, "c": 9.527}, "sites": [["Al", "1a", 0, 0, 0], ["Al", "1b", "1/3", "2/3", 0.3331], ["Si", "1a", 0, 0, 0.7401], ["Si", "1c", "2/3", "1/3", 0.6586], ["P", "1b", "1/3", "2/3", 0.0863], ["P", "1c", "2/3", "1/3", 0.4181]], "relaxed_in": "r²SCAN", "starting_structure": "a calculated one from the Alexandria database"}, "values": {"infrared_active_lines": 10, "strongest_line_cm-1": 436, "its_intensity_km_per_mol": 461, "total_intensity_km_per_mol": 1040, "highest_polar_longitudinal_frequency_cm-1": 504, "lines": [{"frequency_cm-1": 101, "symmetry": "E (⊥ c)", "relative_intensity": 0, "raman_active": true, "kinetic_energy": "P 46%, Al 41%"}, {"frequency_cm-1": 107, "symmetry": "E (⊥ c)", "relative_intensity": 0, "raman_active": true, "kinetic_energy": "Si 54%, Al 23%, P 22%"}, {"frequency_cm-1": 270, "symmetry": "A1 (∥ c)", "relative_intensity": 0, "raman_active": true, "kinetic_energy": "P 51%, Si 33%, Al 16%"}, {"frequency_cm-1": 296, "symmetry": "A1 (∥ c)", "relative_intensity": 3, "raman_active": true, "kinetic_energy": "Al 47%, Si 29%, P 24%"}, {"frequency_cm-1": 420, "symmetry": "E (⊥ c)", "relative_intensity": 25, "raman_active": true, "kinetic_energy": "Al 52%, P 47%", "motion": "stretches Al–P"}, {"frequency_cm-1": 436, "symmetry": "E (⊥ c)", "relative_intensity": 100, "raman_active": true, "kinetic_energy": "Al 51%, P 46%", "motion": "stretches Al–P"}, {"frequency_cm-1": 443, "symmetry": "A1 (∥ c)", "relative_intensity": 0, "raman_active": true, "kinetic_energy": "Al 46%, P 28%, Si 26%"}, {"frequency_cm-1": 452, "symmetry": "A1 (∥ c)", "relative_intensity": 42, "raman_active": true, "kinetic_energy": "Al 51%, P 38%", "motion": "stretches Al–P"}, {"frequency_cm-1": 475, "symmetry": "A1 (∥ c)", "relative_intensity": 42, "raman_active": true, "kinetic_energy": "Si 69%, P 22%", "motion": "stretches Si–P"}, {"frequency_cm-1": 499, "symmetry": "E (⊥ c)", "relative_intensity": 14, "raman_active": true, "kinetic_energy": "Si 97%"}]}, "ground_state": {"method": "r²SCAN", "program": "dft", "energy_above_hull_meV_per_atom": 58, "magnetic_order": "none"}, "notes_on_the_results": {"notes": ["The Born charges, as means over directions and each element's atoms, are 2.16 for Al, 0.07 for Si and −2.23 for P. A line's dipole needn't follow from the mean Born charges, since their principal values run from −0.82 to 1.14 for Si."]}, "run_times": {"this_property": ["r²SCAN DFPT Γ-point phonons, permittivity and Born charges with their ground state (6 atoms, 144 k-points, 576-point k-mesh for the density and further k-points of its own for the field's response): 17 s on 16 vCPUs (AMD EPYC)."]}}